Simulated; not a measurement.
{"formula": "SmIrSb", "space_group": "Pnma", "property": "electric field gradients and quadrupole couplings", "method": {"name": "r²SCAN", "program": "our DFT code", "known_error": "These runs use's own PAW data, which differ from the ground state's."}, "notes": ["The gradients are for atoms at rest. Vzz is the tensor's principal value of largest size. A coupling is the size of eQVzz/h, for the isotope's tabulated quadrupole moment Q (Stone, IAEA, INDC(NDS)-0833, 2021).", "Spin–orbit coupling is left out, which can move the gradients at and beside Ir and Sb. In our tests it moved some heavy elements' by next to nothing, and Bi's in Bi₂Se₃ by over half.", "In our tests on five metals of lanthanides with 4f in the core, each relaxed in both codes, our DFT code's and VASP's gradients at atoms other than the lanthanide and Pt differed by up to a quarter, and small ones and their asymmetries by more.", "Any hyperfine field from the 4f moments of Sm is left out.", "The remaining notes are on the crystal's structure and ground state.", "Sm is calculated as trivalent, with its 4f electrons held in the core, so their moment and levels are left out. Its PAW file is pslibrary's, regenerated with an added f projector that was set by agreement with VASP.", "The ground state's values with spin–orbit coupling are our DFT code's without it, plus the changes that VASP finds in r²SCAN, since our DFT code can't add it with our PAW files that hold 4f electrons in the core."], "caution": "Some of these results are doubtful; see the notes after them.", "structure": {"cell": {"a": 7.311, "b": 4.547, "c": 7.912}, "sites": [["Sm", "4c", 0.0139, 0.25, 0.193], ["Ir", "4c", 0.2958, 0.25, 0.9112], ["Sb", "4c", 0.1773, 0.25, 0.588]], "relaxed_in": "r²SCAN", "starting_structure": "a calculated one from the Materials Project"}, "values": {"sites": {"Sm": {"Vzz_1e21_V_per_m2": null}, "Ir": {"Vzz_1e21_V_per_m2": 9.63, "asymmetry": 0.53, "Vzz_axis": "towards a neighbouring Sb", "isotope": "191Ir", "quadrupole_coupling_size_MHz": 190, "highest_NQR_line_MHz": 99.3}, "Sb": {"Vzz_1e21_V_per_m2": 6.31, "asymmetry": 0.2, "isotope": "121Sb", "quadrupole_coupling_size_MHz": 82.8, "highest_NQR_line_MHz": 24.6}}}, "ground_state": {"method": "r²SCAN", "program": "our DFT code", "energy_above_hull_meV_per_atom": 0, "magnetic_order_without_4f_moments": "none"}, "notes_on_the_results": {"notes": ["In 10²¹ V/m², Vzz comes out as +1.61 (asymmetry 0.51) at Sm. That isn't given as a value, since the 4f electrons are frozen as a round shell, which leaves out their own gradient.", "By Löwdin's projections in our DFT code, Ir's d orbitals hold 8.22 electrons, and dxy + dx²−y² − (dxz + dyz)/2 − dz² is −0.02, with z along the axis of Vzz. These counts move charge from anions to cations, so they compare only between sites with like neighbours, and to about 0.03 electron. A positive imbalance makes Vzz more positive, but uneven p orbitals, which aren't counted, often outweigh it.", "The gradient at Ir is less sure than the known error says.", "At Sb, a coarser mesh of k-points may change the gradient by up to a quarter, or by 0.04 × 10²¹ V/m² where it is small."]}, "run_times": {"this_property": ["Our DFT code, r²SCAN single point with electric field gradients (12 atoms, 672 k-points): 2.9 min on 4 vCPUs (Intel Xeon).", "Our DFT code, r²SCAN single point with electric field gradients on a coarser k-mesh as a check (12 atoms, 320 k-points): 26 s on 4 vCPUs (Intel Xeon).", "Our DFT code, r²SCAN single point (12 atoms, 320 k-points): 45 s on 4 vCPUs (AMD EPYC).", "Together these used 16 vCPU-minutes."]}}